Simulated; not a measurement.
{"formula": "Ta2SeS2", "space_group": "P2_1/m", "property": "plasma frequency and Fermi velocity", "method": {"name": "r²SCAN", "program": "The DFT code and BoltzTraP2 26.3.1", "known_error": "In our tests on 28 metals, its plasma frequencies missed the measured ones by 13% in the median and were mostly too high, most of all in the magnets Fe and FeSn, at 1.7 and 2.6 times the measured."}, "notes": ["BoltzTraP2 interpolated the bands from 2255 irreducible k-points. The sums over the Fermi surface are at 300 K, without spin–orbit coupling. The plasma frequency is Drude's, unscreened. All electrons are taken to have one mean free path λ, which isn't calculated. Correlations that make electrons heavier are left out."], "structure": {"cell": {"a": 6.346, "b": 3.401, "c": 9.041, "beta": 104.09}, "sites": [["Ta", "2e", 0.1203, 0.25, 0.1312], ["Ta", "2e", 0.3261, 0.25, 0.5096], ["Se", "2e", 0.9731, 0.25, 0.659], ["S", "2e", 0.5136, 0.25, 0.3019], ["S", "2e", 0.7381, 0.25, 0.0101]], "relaxed_in": "r²SCAN", "starting_structure": "a calculated one from the Alexandria database"}, "values": {"plasma_frequency_eV": 2.05, "rms_fermi_velocity_1e5_m_per_s": 2.69, "resistivity_times_mean_free_path_1e-16_ohm_m2": 38.1, "lowest_plasma_frequency_eV": 0.73, "highest_plasma_frequency_eV": 2.92, "resistivity_times_mean_free_path_along_best_axis_1e-16_ohm_m2": 21.6, "resistivity_times_mean_free_path_along_worst_axis_1e-16_ohm_m2": 177}, "ground_state": {"method": "r²SCAN", "program": "dft", "energy_above_hull_meV_per_atom": 28, "magnetic_order": "none"}, "notes_on_the_results": {"notes": ["The plasma frequency is 2.92 eV along b, 1.88 along [101] and 0.73 at 21° from [10−1], with a root mean square of 2.05. On their own k-mesh, these sums have 0.42 states per eV and atom at the Fermi level.", "The resistivity times λ is 21.6 × 10⁻¹⁶ Ω m² along b, 37.1 at 2° from [101] and 177 at 19° from [10−1], with a harmonic mean of 38.1."]}, "run_times": {"this_property": ["r²SCAN single point with band energies, 8 runs (10 atoms, 252 k-points): from 17 s (bands at 116 k-points) to 33 s (bands at 810 k-points) on 16 vCPUs (AMD EPYC), summing to 3.0 min.", "BoltzTraP2, band interpolation and Boltzmann transport, 4 runs (10 atoms, 4 bands): from 2 s (116 irreducible k-points) to 22 s (2,255 irreducible k-points) on 4 vCPUs (Intel Xeon), summing to 31 s.", "Together these used 50 vCPU-minutes."]}}